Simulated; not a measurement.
{"formula": "RbRh5S8", "space_group": "C2/m", "property": "elastic stiffness", "method": {"name": "r²SCAN, from the stresses under strains of about 1% with the atoms relaxed, at 0 K", "program": "dft", "known_error": "In our tests of r²SCAN on semiconductors and insulators without moments, the bulk modulus was typically 6% from the measured one (167 crystals), and the shear modulus 4%, mostly too high (57)."}, "notes": ["The constants are the independent ones, in Voigt's notation, with x along a and y in the plane of a and b.", "The first three moduli are a polycrystal's, as Hill's means of Reuss's and Voigt's bounds, and they give the sound speeds and the Debye temperature. The hydrostatic bulk modulus is a single crystal's, in the limit of zero pressure. The minimum conductivity is Cahill's estimate of what vibrations alone would carry in the same solid fully disordered, at high temperature, and isn't the crystal's.", "An elastically stable crystal can still have unstable vibrations."], "structure": {"cell": {"a": 18.148, "b": 3.513, "c": 8.642, "beta": 106.42}, "sites": [["Rb", "2a", 0, 0, 0], ["Rh", "2d", 0, 0.5, 0.5], ["Rh", "4i", 0.1589, 0, 0.4688], ["Rh", "4i", 0.2023, 0, 0.8281], ["S", "4i", 0.0785, 0, 0.6334], ["S", "4i", 0.2622, 0, 0.3457], ["S", "4i", 0.3242, 0, 0.017], ["S", "4i", 0.4149, 0, 0.669]], "relaxed_in": "r²SCAN", "starting_structure": "a calculated one from the Alexandria database"}, "values": {"bulk_modulus_GPa": 77.3, "shear_modulus_GPa": 35.7, "young_modulus_GPa": 92.8, "poisson_ratio": 0.3, "elastically_stable": true, "elastic_constants_GPa": {"C11": 122, "C12": 56.4, "C13": 48.1, "C22": 182, "C23": 61.2, "C33": 116, "C44": 41.9, "C55": 24.8, "C66": 40.6, "C15": 9.9, "C25": 8.0, "C35": 20.0, "C46": 11.7}, "density_g_per_cm3": 5.38, "hydrostatic_bulk_modulus_GPa": 71.1, "bulk_modulus_bounds_GPa": [71.1, 83.4], "shear_modulus_bounds_GPa": [33.0, 38.4], "universal_anisotropy_index": 0.98, "bulk_over_shear_modulus": 2.16, "young_moduli_along_x_y_z_GPa": [95.0, 140, 77.4], "linear_compressibilities_along_x_y_z_per_TPa": [5.3, 1.91, 6.85], "longitudinal_sound_speed_km_per_s": 4.82, "transverse_sound_speed_km_per_s": 2.57, "mean_sound_speed_km_per_s": 2.88, "debye_temperature_K": 322, "minimum_lattice_thermal_conductivity_W_per_m_K": 0.78}, "ground_state": {"method": "r²SCAN", "program": "dft", "energy_above_hull_meV_per_atom": 0, "magnetic_order": "none"}, "notes_on_the_results": {"notes": ["The remaining notes are on the crystal's structure and ground state.", "At its size, the gap in r²SCAN is typically 20 to 40% too narrow, by our tests, and can be under half the real one."]}, "run_times": {"this_property": ["r²SCAN relaxation in a fixed cell for the elastic constants, 9 runs (14 atoms, 192 k-points): from 13 s to 46 s (both of those: 5 steps) on 16 vCPUs, summing to 4.7 min."]}}